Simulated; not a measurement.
{"formula": "Cd(OH)Cl", "space_group": "P6_3mc", "property": "effective masses", "method": {"name": "r²SCAN+rVV10 without spin–orbit coupling or phonons, as the bare bands' conductivity masses, averaged over each edge's carriers at 300 K", "program": "The DFT code and BoltzTraP2 26.3.1", "known_error": "In our tests against HSE06 with spin–orbit coupling, r²SCAN's mean masses were 8% off for the electrons of 12 semiconductors and 13% off for the holes of nine, which were mostly too light."}, "notes": ["A carrier's mass is the harmonic mean over directions.", "The distance to the next band is the least at one k-point, among the states within 0.1 eV of the edge.", "The remaining notes are on the crystal's structure and ground state.", "The gap in r²SCAN+rVV10 is typically 20 to 30% too narrow, by our tests."], "structure": {"cell": {"a": 3.674, "c": 10.079}, "sites": [["Cd", "2b", "1/3", "2/3", 0], ["O", "2a", 0, 0, 0.0773], ["H", "2a", 0, 0, 0.1735], ["Cl", "2b", "1/3", "2/3", 0.3311]], "relaxed_in": "r²SCAN+rVV10", "starting_structure": "a measured one from the Crystallography Open Database"}, "values": {"electron_mass_mₑ": 0.33, "electron_masses_by_direction_mₑ": {"in the ab plane": 0.33, "along c": 0.32}, "electron_density_of_states_mass_mₑ": 0.32, "effective_density_of_conduction_states_at_300_K_per_cm3": 4.6e+18, "conduction_bottom_at": "Γ", "distance_to_the_next_conduction_band_eV": 1.97, "hole_mass_mₑ": 2.2, "hole_masses_by_direction_mₑ": {"in the ab plane": 1.8, "along c": 3.3}, "hole_density_of_states_mass_mₑ": 8.5, "effective_density_of_valence_states_at_300_K_per_cm3": 6.3e+20, "valence_top_at": "Γ", "distance_to_the_next_valence_band_eV": 0.0}, "ground_state": {"method": "r²SCAN+rVV10", "program": "dft", "energy_above_hull_meV_per_atom": 0, "magnetic_order": "none"}, "notes_on_the_results": {"notes": ["Two bands meet at the valence top."]}, "run_times": {"this_property": ["r²SCAN+rVV10 single point with band energies, 2 runs (8 atoms, 108 k-points): 6 s (bands at 13 k-points) and 11 s (bands at 48 k-points) on 4 vCPUs (AMD EPYC).", "r²SCAN+rVV10 single point with band energies, 4 runs (8 atoms, 108 k-points): from 6 s to 12 s (both of those: bands at 320 k-points) on 16 vCPUs, summing to 33 s.", "BoltzTraP2, band interpolation and Boltzmann transport (8 atoms, 5 bands, 493 irreducible k-points): 35 s on 4 vCPUs (AMD EPYC).", "Together these used 12 vCPU-minutes."]}}